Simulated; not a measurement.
{"formula": "NaIn(CO3)2", "space_group": "R-3", "property": "electric field gradients and quadrupole couplings", "method": {"name": "r²SCAN", "program": "dft", "known_error": "In our tests on 74 crystals, 83 quadrupole couplings of various elements lay typically 10% from the measured ones, and within 25% four times in five, though small ones can be far off."}, "notes": ["The gradients are for atoms at rest. Vzz is the tensor's principal value of largest size. A coupling is the size of eQVzz/h, for the isotope's tabulated quadrupole moment Q (Stone, IAEA, INDC(NDS)-0833, 2021).", "Spin–orbit coupling is left out, which can move the gradients at and beside In. In our tests it moved some heavy elements' by next to nothing, and Bi's in Bi₂Se₃ by over half.", "The remaining notes are on the crystal's structure and ground state.", "The gap in r²SCAN is typically 20 to 30% too narrow, by our tests."], "caution": "Some of these results are doubtful; see the notes after them.", "structure": {"cell": {"a": 4.867, "c": 16.334}, "sites": [["Na", "3a", 0, 0, 0], ["In", "3b", 0, 0, 0.5], ["C", "6c", 0, 0, 0.2418], ["O", "18f", 0.0143, 0.2708, 0.2428]], "relaxed_in": "r²SCAN", "starting_structure": "a calculated one from the Alexandria database"}, "values": {"sites": {"Na": {"Vzz_1e21_V_per_m2": -0.67, "asymmetry": 0.0, "isotope": "23Na", "quadrupole_coupling_size_MHz": 1.69, "highest_NQR_line_MHz": 0.845}, "In": {"Vzz_1e21_V_per_m2": 0.0}, "C": {"Vzz_1e21_V_per_m2": 3.02, "asymmetry": 0.0}, "O": {"Vzz_1e21_V_per_m2": 12.6, "asymmetry": 0.91, "isotope": "17O", "quadrupole_coupling_size_MHz": 7.82, "highest_NQR_line_MHz": 2.1}}}, "ground_state": {"method": "r²SCAN", "program": "dft", "energy_above_hull_meV_per_atom": 0, "magnetic_order": "none"}, "notes_on_the_results": {"notes": ["At In, Vzz is under 0.005 in size, and is counted as zero.", "Where the asymmetry is near 1, Vzz's sign and axis say little."]}, "run_times": {"this_property": ["r²SCAN single point with electric field gradients (10 atoms, 432 k-points): 13 s on 4 vCPUs (Intel Xeon)."]}}